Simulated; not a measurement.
{"formula": "MnRu", "space_group": "Pm-3m", "property": "plasma frequency and Fermi velocity", "method": {"name": "r²SCAN", "program": "The DFT code and BoltzTraP2 26.3.1", "known_error": "In our tests on 28 metals, its plasma frequencies missed the measured ones by 13% in the median and were mostly too high, most of all in the magnets Fe and FeSn, at 1.7 and 2.6 times the measured."}, "notes": ["BoltzTraP2 interpolated the bands from 280 irreducible k-points. The sums over the Fermi surface are at 300 K, without spin–orbit coupling. The plasma frequency is Drude's, unscreened. All electrons are taken to have one mean free path λ, which isn't calculated. Correlations that make electrons heavier are left out.", "These are the figures of the magnetic order that is given, and can change much with that order.", "The remaining notes are on the crystal's structure and ground state.", "r²SCAN can give a metal moments that are too large, or that the real one lacks, and can choose the wrong order.", "r²SCAN's large moments on Mn made several metals' volumes over 5% too large in our tests."], "structure": {"cell": {"a": 2.994}, "sites": [["Mn", "1a", 0, 0, 0], ["Ru", "1b", 0.5, 0.5, 0.5]], "relaxed_in": "r²SCAN", "starting_structure": "a calculated one from the Open Quantum Materials Database"}, "values": {"plasma_frequency_eV": 6.29, "rms_fermi_velocity_1e5_m_per_s": 6.48, "resistivity_times_mean_free_path_1e-16_ohm_m2": 8.38, "spin_polarisation_of_current_percent": 57}, "ground_state": {"method": "r²SCAN", "program": "dft", "energy_above_hull_meV_per_atom": 0, "magnetic_order": "ferromagnetic"}, "notes_on_the_results": {"notes": ["The mean plasma frequency is 5.57 eV for the majority spin and 2.92 eV for the minority spin, which add in squares. In these sums the two spins have 0.39 and 0.09 states per eV and atom, with root-mean-square velocities of 6.38 and 6.92 × 10⁵ m/s. With one relaxation time, the current's spin polarisation is 57%, in favour of the majority spin."]}, "run_times": {"this_property": ["r²SCAN single point with band energies, 3 runs (2 atoms, 8,788 k-points, spin-polarised): from 11 s (bands at 110 k-points) to 16 s (bands at 320 k-points) on 4 vCPUs (AMD EPYC), summing to 43 s.", "BoltzTraP2, band interpolation and Boltzmann transport, 2 runs (2 atoms, 8 bands): 14 s (280 irreducible k-points) and 17 s (110 irreducible k-points) on 4 vCPUs (AMD EPYC).", "Together these used 4.9 vCPU-minutes."]}}